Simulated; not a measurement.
{"formula": "RuP3O9", "space_group": "C2/c", "property": "surface energy and band edges", "of": {"face": "(0 0 1)", "terminations": ["half a plane of O, with O at 0.58 Å and PO2 at 0.68 Å beneath it as cut", "half a plane of O, with RuO at 0.67 Å beneath it as cut"]}, "method": {"name": "r²SCAN on a slab, with HSE06 for the band edges that are marked so", "program": "dft"}, "notes": ["The cut leaves half of one plane on each side, and a face that ends in a whole plane can have very different values.", "The cut breaks 5.8 Ru–O (2.01 to 2.08 Å) and 3.5 P–O (1.49 to 1.57 Å) bonds per nm², for the two new faces together.", "The slab's two sides differ, so its energy and stress are their means, and any pair of numbers is in the order of the terminations.", "The slab is bare and stoichiometric. A learned potential (PET-OMat) chose its cut and starting positions, from which r²SCAN relaxed it, with its middle held.", "The remaining notes are on the crystal's structure and ground state.", "A real form can lie above another if it is made at high pressure or temperature. DFT can also misrank two forms, as r²SCAN puts rutile above anatase, and hcp Co above bcc.", "r²SCAN can choose the wrong magnetic order, or give one to a crystal that really has none."], "caution": "Some of these results are doubtful; see the notes after them.", "values": {"mean_surface_energy_J_per_m2": null, "ionisation_energy_eV": null, "electron_affinity_eV": null}, "structure": {"cell": {"a": 13.214, "b": 6.513, "c": 9.399, "beta": 126.77}, "sites": [["Ru", "4c", 0.25, 0.25, 0], ["P", "4e", 0, 0.4512, 0.25], ["P", "8f", 0.1141, 0.0947, 0.1809], ["O", "4a", 0, 0, 0], ["O", "8f", 0.0574, 0.3095, 0.1791], ["O", "8f", 0.0999, 0.4304, 0.9105], ["O", "8f", 0.1358, 0.0244, 0.8333], ["O", "8f", 0.2259, 0.1272, 0.1816]], "relaxed_in": "r²SCAN", "starting_structure": "a calculated one from the Materials Project", "slab": {"atoms": 156, "thickness_A": 22.6, "surface_cell": {"a": 6.51, "b": 13.21, "gamma": 90.0}}}, "ground_state": {"method": "r²SCAN", "program": "dft", "energy_above_hull_meV_per_atom": 16, "magnetic_order": "antiferromagnetic"}, "notes_on_the_results": {"notes": ["The slab, or the cell that it's set against, may not have kept the crystal's state of spins and orbitals, since the slab has under a quarter of that cell's gap. So its figures are unreliable, and none is given as a value.", "The remaining notes are on the crystal's structure and ground state.", "The crystal lies 16 meV per atom above another structure of this formula, one from the Materials Project in space group P-1.", "Without a U, the gap in r²SCAN of a compound with moments on an open d shell can be several times too narrow.", "The ground state leaves out spin–orbit coupling, which is strong on Ru, and can change or remove the moments, and with them the order and any gap."], "on_the_method": {"known_error": "None applies, since it gives no value."}}, "run_times": {"this_property": ["The learned potential PET-OMat, first guess at the structure, which DFT may not use (52 atoms): 13 s on 4 vCPUs (AMD EPYC).", "The learned potential PET-OMat, screening and relaxations of candidate slabs, 6 runs: from 10 s (at most 96 atoms) to 28 min (at most 200 atoms, 13 faces) on 16 vCPUs, summing to 43 min.", "r²SCAN single point, 24 runs (spin-polarised): from 38 s (52 atoms, 75 k-points) to 28 min (156 atoms, 30 k-points, cell with vacuum) on 16 vCPUs, summing to 3.4 h.", "r²SCAN single point, 4 runs (156 atoms, 45 k-points, spin-polarised, cell with vacuum): 16 to 20 min each on 32 vCPUs (Intel Xeon), summing to 70 min.", "r²SCAN relaxation in a fixed cell, 14 runs (spin-polarised, cell with vacuum): from 4.4 min (104 atoms, 6 k-points, 11 steps) to 29 min (156 atoms, 18 k-points, 13 steps) on 16 vCPUs, summing to 2.8 h.", "HSE06 single point with band energies (52 atoms, 12 k-points, bands at 1 k-point, spin-polarised): 39 s on 32 vCPUs (AMD EPYC).", "r²SCAN single point with band energies, 5 runs (spin-polarised): from 14 s (52 atoms, 12 k-points, bands at 1 k-point) to 36 min (156 atoms, 30 k-points, bands at 14 k-points, cell with vacuum) on 16 vCPUs, summing to 93 min.", "HSE06 single point, 4 runs (104 atoms, spin-polarised, cell with vacuum): from 12 min (6 k-points) to 15 min (8 k-points) on 32 vCPUs (AMD EPYC), summing to 54 min.", "Together these used 203 vCPU-hours.", "These runs were for 6 cuts of its faces together."]}}